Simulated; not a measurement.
{"formula": "Cs4CaPb3F12", "space_group": "Im-3m", "property": "effective masses", "method": {"name": "r²SCAN without spin–orbit coupling or phonons, as the bare bands' conductivity masses, averaged over each edge's carriers at 300 K", "program": "The DFT code and BoltzTraP2 26.3.1", "known_error": "Without spin–orbit coupling, masses in compounds of Tl, Pb, Bi, Po or At can be far off, and in our tests on two lead chalcogenides were about four times the measured ones or more."}, "notes": ["The distance to the next band is the least at one k-point, among the states within 0.1 eV of the edge.", "Spin–orbit coupling on its heavy atoms can change the masses markedly.", "The calculated cell is nearly 4 copies of a smaller one. That folds the bands, so the next band can be the same one, brought from another wavevector.", "The remaining notes are on the crystal's structure and ground state.", "Without spin–orbit coupling, the gap in r²SCAN of a halide of Tl or Pb is typically about 10% too narrow.", "With spin–orbit coupling a gap in r²SCAN is usually too narrow, so it needn't be nearer the real one than the gap without."], "structure": {"cell": {"a": 9.514}, "sites": [["Cs", "8c", 0.25, 0.25, 0.25], ["Ca", "2a", 0, 0, 0], ["Pb", "6b", 0, 0.5, 0.5], ["F", "12d", 0.25, 0, 0.5], ["F", "12e", 0.2391, 0, 0]], "relaxed_in": "r²SCAN", "starting_structure": "a calculated one from the Alexandria database"}, "values": {"electron_mass_mₑ": 0.59, "electron_density_of_states_mass_mₑ": 1.3, "effective_density_of_conduction_states_at_300_K_per_cm3": 3.5e+19, "distance_to_the_next_conduction_band_eV": 0.0, "hole_mass_mₑ": 0.61, "hole_density_of_states_mass_mₑ": 0.58, "effective_density_of_valence_states_at_300_K_per_cm3": 1.1e+19, "distance_to_the_next_valence_band_eV": 1.47}, "ground_state": {"method": "r²SCAN", "program": "dft", "energy_above_hull_meV_per_atom": 16, "magnetic_order": "none"}, "notes_on_the_results": {"notes": ["Three bands meet at the conduction bottom, to within 5 meV."]}, "run_times": {"this_property": ["r²SCAN single point with band energies (20 atoms, 3×3×3 k-mesh, bands at 10 k-points): 19 s on 4 vCPUs (Intel Xeon).", "r²SCAN single point with band energies, 5 runs (20 atoms, 3×3×3 k-mesh): from 12 s (bands at 56 k-points) to 74 s (bands at 320 k-points) on 16 vCPUs (Intel Xeon), summing to 2.6 min.", "BoltzTraP2, band interpolation and Boltzmann transport (20 atoms, 4 bands, 153 irreducible k-points): 4 s on 4 vCPUs (AMD EPYC).", "Together these used 43 vCPU-minutes."]}}